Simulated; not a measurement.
{"formula": "GdCoOs", "space_group": "Imma", "property": "magnetic ground state among collinear orders", "method": {"name": "r²SCAN", "program": "dft", "known_error": "On metals of V to Ni other than oxides and halides in our tests, it told rightly whether a magnet has a net moment or is an antiferromagnet in 82 of 96, made strong magnets' net moments 14% too large on average, and gave moments to 13 of 22 that have no magnetic order. Its competing phases and elements may have used any of our builds. Put on one zero, their energies agreed within 0.13 meV per atom in nine of ten, but about one magnetic run in fifty ended in another state."}, "notes": ["The moments are spins alone, and a site's is that within a sphere whose radius is about 0.4 of its atom's shortest bond.", "The values with spin–orbit coupling rest on a further run, with no atom moved and the spins started along c. All the others leave it out.", "The polarisation is averaged over about 0.1 eV.", "Moments that are too large can reverse the polarisation's sign, as they do in iron.", "In our tests r²SCAN made most magnetic metals' net moments too large, a few by over half. A weak moment can be several times too large, and even a large one may not be real."], "caution": "Some of these results are doubtful; see the notes after them.", "structure": {"cell": {"a": 5.087, "b": 5.277, "c": 7.639}, "sites": [["Gd", "4e", 0, 0.25, 0.6206], ["Co", "4a", 0, 0, 0], ["Os", "4c", 0.25, 0.25, 0.25]], "relaxed_in": "r²SCAN", "starting_structure": "a calculated one, made by putting other elements into a structure from the Materials Project or the Crystallography Open Database and relaxing it with the learned potential PET-OMat"}, "values": {"magnetic_order": "ferrimagnetic", "kind_of_order_is_decided_in_this_method": true, "net_moment_μB_per_formula_unit": 5.58, "magnetisation_T": 1.27, "site_moments_μB": {"Gd": 7.25, "Co": -1.71, "Os": -0.42}, "spin_polarisation_at_fermi_level_percent": 40, "with_spin_orbit": {"sizes_of_spin_moments_μB": {"Gd": 7.22, "Co": 1.71, "Os": 0.41}, "net_spin_moment_μB_per_formula_unit": 5.54}, "without_it_on_the_same_k_points": {"sizes_of_spin_moments_μB": {"Gd": 7.25, "Co": 1.71, "Os": 0.43}, "net_spin_moment_μB_per_formula_unit": 5.55}, "list_of_orders": [{"order": "the ground state's order (spins opposed in none of the Co–Co pairs at 2.63 Å, none at 4.61 Å, none of the Gd–Gd pairs at 3.22 Å, all of the Co–Gd pairs at 2.99 Å and all at 3.21 Å)", "energy_meV_per_magnetic_atom": -107}, {"order": "spins opposed in all of the Co–Co pairs at 2.63 Å, all at 4.61 Å, none of the Gd–Gd pairs at 3.22 Å, half of the Co–Gd pairs at 2.99 Å and half at 3.21 Å", "energy_meV_per_magnetic_atom": -55}, {"order": "spins opposed in none of the Co–Co pairs at 2.63 Å, half at 4.61 Å, 3/4 of the Gd–Gd pairs at 3.22 Å, half of the Co–Gd pairs at 2.99 Å and all at 3.21 Å", "energy_meV_per_magnetic_atom": -46}, {"order": "parallel spins", "energy_meV_per_magnetic_atom": 0}]}, "ground_state": {"method": "r²SCAN", "program": "dft", "energy_above_hull_meV_per_atom": 0}, "notes_on_the_results": {"notes": ["By their coarse meshes of k-points, the list's energies can be several meV off.", "Spins are parallel out to 2.64 Å, and opposed in all of the Co–Gd pairs at 3.01 Å and in all at 3.18 Å.", "This is the lowest state found from 12 collinear starts. The list's distances and energies, per Gd or Co atom, are from rougher runs with fewer k-points, on the structure relaxed from parallel spins. With the two compared states relaxed and with the full k-points, this state lies 108 meV per Gd or Co atom below parallel spins. The list leaves out further states, from −42 up."]}}